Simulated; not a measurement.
{"property": "XPS core-level shifts at a defect", "host": "monoclinic ZrO₂", "formula": "ZrO2", "space_group": "P2_1/c", "defect": "Hf on a site of Zr next to a vacancy of O", "symbol": "Hf_Zr–v_O(+2)", "charge": 2, "series": ["Core-level shifts of Hf in monoclinic ZrO₂", "Core-level shifts of the host's atoms around a guest on a site of Zr next to a vacancy of O in monoclinic ZrO₂"], "method": "Every value is calculated by DFT, and not measured, in the plane-wave PAW program VASP 6.6.1. The cell has 144 sites, on a lattice from r²SCAN in our DFT code, with one mean-value k-point, a cutoff of 410 eV and the PAW files Hf_sv_GW, O and Zr_sv. The start is the lowest state of this charge in an earlier search of many sites, shapes and spins, in r²SCAN and HSE06. Its relaxation is in the meta-GGA r²SCAN, as a closed shell. That state's bonds, charges and core levels are used to choose at most three atoms, within 5.5 Å of the defect. On that structure, r²SCAN, the screened hybrid HSE06 and the GGA PBEsol give each one's binding energy as the difference of two total energies (ΔSCF), without and with a whole core hole. Its electron leaves the cell, the valence electrons relax, and the atoms and the other core electrons are held. The hole has no spin, and there is no spin–orbit coupling. Such an energy holds a constant of the PAW file, so only its shift is given, from a reference in the same supercell. Our own code aligns each cell with the perfect one by its far atoms' core levels, and takes out the potential of a charged defect's images, as Kumagai and Oba's point charges (Phys. Rev. B 89, 195205) in the crystal's calculated static permittivity. Bader charges are from critic2, with the smooth valence density summed in the whole density's basins, so they can differ from all-electron ones. The warm-ups start from neutral atoms' density, which in a charged cell draws a harmless warning from VASP's mixer (BRMIX).", "definitions": "A positive shift is to a higher binding energy. It's that between two peaks of one sample, with one Fermi level, in the limit of few defects. A defect that moves the Fermi level also moves all the peaks together, which isn't counted. A charged defect's own potential is counted, with no screening by free carriers or by a nearby defect of the other sign. The initial-state part is from the Kohn–Sham core level in the ground state, and the screening part is the rest, which is negative where the electrons screen the hole better than at the reference. The final state is the one that an SCF with a closed shell reached, and there are no satellites, widths or intensities. Few atoms lie beside a dilute defect, so a shift doesn't show that its peak could be seen. A small v is a vacancy.", "lab_check": "This method missed its lab check, whose mark was a mean miss of 25%. On 36 shifts of a host's atom with one or two known bonds changed, r²SCAN's mean miss was 0.63 eV, or 56% of the measured shifts' mean size (59% in HSE06 and 52% in PBEsol). Of the 34 that were measured at 0.3 eV or more, it gave 33 the right sign and 1 almost no shift, but it gave the smaller shift of Si–H in silicon the wrong sign. All are lines of O, C, Si, Ge or As, so no metal's line was checked, and none was measured at a lone defect in a bulk crystal. They are of the same bond at a surface, at an interface or in a film, where its strain, screening and charge differ. Our shift was too large in 13 of the 14 where our defect was charged (mostly O–H), and too small in 15 of the 22 where it was neutral. On 6 shifts between two forms of a guest, mostly in heavily doped or implanted samples, r²SCAN's mean miss was 2.55 eV (89%), with every sign right. Most of that miss is from two shifts in SiO₂ between forms of opposite charge, which it made about 2.5 times too large.", "known_error": "In our tests in r²SCAN, a cell about twice as large moved 35 shifts at 16 charged defects by a mean 0.02 eV (1.5% of their mean size) and at most 0.08, and 12 shifts at 6 neutral ones by a mean 0.04 eV (6%) and at most 0.15, at a deep defect in silicon. A cutoff of 600 eV with harder PAW files for the light elements moved 20 shifts by a mean 0.01 eV (0.7%). Like atoms' core levels in the perfect cells differ by up to 0.04 eV, and mostly by under 0.01, so a shift of under 0.1 eV means little. Searching 61 defects again, with three times the random moves, found a lower state at 7 of their 183 stable charges (4%).", "notes": ["In our tests on a few gas molecules, this PAW file for Hf, with its frozen core, made Hf 4f shifts from the HfO₂ molecule's line about 0.3 eV (19%) larger than all-electron ΔSCF's in PySCF."], "lines": [{"line": "Hf 4f", "atom": "Hf1", "which": "the defect's own Hf", "neighbours_in_r²SCAN": "6 O at 2.02 to 2.14 Å", "Bader_charge_in_r²SCAN_e": 2.61, "against": "the line of Hf_Zr(0) in the same crystal", "shift_eV": {"r²SCAN": 0.47, "HSE06": 0.5, "PBEsol": 0.46}, "agreement_between_methods": "The three methods agree on the sign. They span 0.04 eV, or 8% of their mean size.", "parts_in_r²SCAN_eV": {"initial_state": 0.44, "screening": 0.03}, "alignment_and_images_included_in_r²SCAN_eV": 0.28, "reference_sites_in_r²SCAN": [{"neighbours": "7 O at 2.04 to 2.25 Å", "Bader_charge_e": 2.65}]}, {"line": "O 1s", "atom": "O6", "which": "the O whose bonds the defect changes most, or one of several such, which is on or near a site of its own, 2.1 Å from the nearest part of the defect", "neighbours_in_r²SCAN": "3 Zr at 2.10 to 2.42 Å and 1 Hf at 2.13 Å", "Bader_charge_in_r²SCAN_e": -1.38, "against": "the line of O on the same kind of site in the perfect crystal", "shift_eV": {"r²SCAN": 0.81, "HSE06": 0.83, "PBEsol": 0.75}, "shift_from_the_mean_line_of_all_its_sites_eV": {"r²SCAN": 1.04, "HSE06": 1.08, "PBEsol": 0.97}, "agreement_between_methods": "The three methods agree on the sign. They span 0.08 eV, or 10% of their mean size.", "parts_in_r²SCAN_eV": {"initial_state": 0.82, "screening": -0.01}, "alignment_and_images_included_in_r²SCAN_eV": 0.27, "reference_sites_in_r²SCAN": [{"is_this_atom's": true, "share": 0.5, "neighbours": "4 Zr at 2.15 to 2.27 Å", "Bader_charge_e": -1.36, "shift_from_the_mean_eV": 0.22}, {"share": 0.5, "neighbours": "3 Zr at 2.05 to 2.16 Å", "Bader_charge_e": -1.3, "shift_from_the_mean_eV": -0.22}]}, {"line": "Zr 3d", "atom": "Zr8", "which": "the Zr whose bonds the defect changes most, or one of several such, which is on or near a site of its own, 2.3 Å from the nearest part of the defect", "neighbours_in_r²SCAN": "6 O at 2.04 to 2.22 Å", "Bader_charge_in_r²SCAN_e": 2.6, "against": "the line of Zr in the perfect crystal", "shift_eV": {"r²SCAN": 0.47, "HSE06": 0.51, "PBEsol": 0.47}, "agreement_between_methods": "The three methods agree on the sign. They span 0.04 eV, or 8% of their mean size.", "parts_in_r²SCAN_eV": {"initial_state": 0.47, "screening": 0.0}, "alignment_and_images_included_in_r²SCAN_eV": 0.26, "reference_sites_in_r²SCAN": [{"neighbours": "7 O at 2.05 to 2.27 Å", "Bader_charge_e": 2.66}]}], "structure_in_r²SCAN": {"shape": "One Hf lies on a 7-fold site of Zr, with 6 O at 2.02 to 2.14 Å. A 3-fold site of O is empty, 2.30 Å from the Hf. The empty site of O is of kind 2 of 2, which has 3 Zr at 2.05 to 2.16 Å in the perfect crystal.", "largest_force_eV_per_Å": 0.04, "triplet_above_the_closed_shell_at_this_structure_and_k_point_eV": 3.94, "nearest_and_most_shifted_atoms": {"columns": "atom, x, y and z (Å from the defect's middle), Bader charge (e), and initial-state shift (eV; Hf 4f, O 1s and Zr 3d) from its own site in the perfect crystal, or for one of the defect's own atoms from its reference", "rows": ["Hf1 0.660 0.846 -0.411 +2.61 +0.44", "O2 -1.191 1.663 -0.496 -1.31 +0.46", "O3 1.627 2.229 -1.542 -1.33 +0.70", "O4 1.247 2.192 1.091 -1.35 +0.39", "O5 -0.320 -0.173 -1.966 -1.32 +0.55", "O6 1.282 -0.403 1.197 -1.38 +0.82", "O7 2.137 -0.415 -1.314 -1.36 +0.28", "Zr8 -2.598 -2.031 0.080 +2.60 +0.47", "Zr9 0.118 -1.603 2.465 +2.63 +0.38", "O10 -1.606 -2.529 1.893 -1.32 +0.62", "O11 -1.167 -3.294 -0.636 -1.31 +0.44", "O12 -1.090 -0.028 2.986 -1.31 +0.36", "O13 1.154 -3.063 1.131 -1.36 +0.32", "O14 -3.072 -0.493 -1.269 -1.35 +0.43", "O15 -3.461 -0.414 1.333 -1.36 +0.34", "Zr16 2.820 3.333 0.126 +2.67 +0.26", "Zr17 2.323 1.132 2.748 +2.66 +0.55", "O18 -4.002 -3.101 1.101 -1.33 +0.62", "O19 0.783 -3.016 3.780 -1.34 +0.52", "Zr20 -2.808 -4.119 2.751 +2.67 +0.51"]}, "references": {"Hf_Zr(0)": "One Hf lies on a 7-fold site of Zr, with 7 O at 2.04 to 2.25 Å."}, "primitive_cell_Å": ["5.1534 0.0000 -0.0098", "0.0000 5.2249 0.0000", "-0.8617 0.0000 5.2606"], "supercell_matrix": [[-1, -2, -1], [1, -2, 1], [-2, 1, 1]], "nearest_image_Å": 12.5}, "run_times": ["r²SCAN relaxation in VASP, with core levels and a triplet's single point, 2 runs (143 to 144 atoms): 529 to 930 s each on 16 vCPUs (AMD EPYC, Intel Xeon).", "r²SCAN relaxation of the perfect cell in VASP, with core levels and Bader charges (144 atoms): 405 s on 16 vCPUs (AMD EPYC).", "r²SCAN single point in VASP, and its Bader charges in critic2, 3 runs (143 to 144 atoms): 154 to 312 s each on 16 vCPUs (AMD EPYC, Intel Xeon).", "r²SCAN single points without a core hole and with each, in VASP, from a semilocal warm-up, 4 runs (143 to 144 atoms): 525 to 676 s each on 16 vCPUs (AMD EPYC, Intel Xeon).", "HSE06 single point without a core hole, in VASP, from a semilocal warm-up, 3 runs (143 to 144 atoms): 1,156 to 1,439 s each on 16 vCPUs (AMD EPYC).", "HSE06 single point with a core hole, in VASP, from a semilocal warm-up, 7 runs (143 to 144 atoms): 902 to 1,533 s each on 16 vCPUs (AMD EPYC, Intel Xeon).", "PBEsol single points without a core hole and with each, in VASP, from a semilocal warm-up, 4 runs (143 to 144 atoms): 236 to 681 s each on 16 vCPUs (AMD EPYC, Intel Xeon).", "PBEsol single point without a core hole, in VASP, from a semilocal warm-up (144 atoms): 140 s on 16 vCPUs (AMD EPYC)."]}